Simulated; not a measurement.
{"formula": "C11H15N5O6", "space_group": "P2_1", "property": "effective masses", "method": {"name": "r²SCAN+rVV10 without spin–orbit coupling or phonons, as the bare bands' conductivity masses, averaged over each edge's carriers at 300 K", "program": "The DFT code and BoltzTraP2 26.3.1"}, "notes": ["A carrier's mass is the harmonic mean over directions.", "The distance to the next band is the least at one k-point, among the states within 0.1 eV of the edge.", "A density-of-states mass gives the effective density of states at 300 K, and can lie under the conductivity mass where a band isn't parabolic.", "Values are capped at 50 mₑ. A heavier mass is only rough, and the interpolation's noise can make it far too light.", "Coordinates of k are in the reciprocal axes of the conventional cell.", "The remaining notes are on the crystal's structure and ground state.", "In a crystal of molecules, the gap in r²SCAN+rVV10 was typically 35 to 45% narrower than by G₀W₀ in our tests."], "values": {"electron_mass_mₑ": 13, "electron_masses_by_direction_mₑ": {"along a": 5.8, "along b": 17, "normal to the ab plane": "over 50"}, "electron_density_of_states_mass_mₑ": 7.4, "effective_density_of_conduction_states_at_300_K_per_cm3": 5.1e+20, "conduction_bottom_at": "zone-boundary point k = (0.5, 0, 0)", "distance_to_the_next_conduction_band_eV": 0.0, "hole_mass_mₑ": 10, "hole_masses_by_direction_mₑ": {"along a": 4.6, "along b": 12, "normal to the ab plane": "over 50"}, "hole_density_of_states_mass_mₑ": 6.5, "effective_density_of_valence_states_at_300_K_per_cm3": 4.2e+20, "valence_top_at": "zone-boundary point k = (0.5, 0, 0)", "distance_to_the_next_valence_band_eV": 0.0}, "structure": {"cell": {"a": 4.638, "b": 7.373, "c": 18.569, "beta": 95.08}, "sites": [["C", "2a", 0.0103, 0, 0.3402], ["C", "2a", 0.011, 0.1425, 0.1618], ["C", "2a", 0.0515, 0.0691, 0.6572], ["C", "2a", 0.0794, 0.4159, 0.0956], ["C", "2a", 0.1462, 0.8712, 0.3969], ["C", "2a", 0.1658, 0.3068, 0.1553], ["C", "2a", 0.1834, 0.9587, 0.2762], ["C", "2a", 0.1954, 0.3776, 0.821], ["C", "2a", 0.1975, 0.703, 0.3515], ["C", "2a", 0.21, 0.6032, 0.8923], ["C", "2a", 0.2804, 0.7228, 0.9507], ["H", "2a", 0.0076, 0.8418, 0.4401], ["H", "2a", -0.0114, 0.472, 0.3003], ["H", "2a", 0.0217, 0.1422, 0.3561], ["H", "2a", 0.0955, 0.4131, 0.423], ["H", "2a", 0.1915, 0.5438, 0.091], ["H", "2a", 0.2161, 0.4635, 0.6729], ["H", "2a", 0.2543, 0.138, 0.6742], ["H", "2a", 0.2354, 0.2497, 0.7955], ["H", "2a", 0.38, 0.0384, 0.2768], ["H", "2a", 0.3922, 0.6325, 0.3742], ["H", "2a", 0.4012, 0.8557, 0.577], ["H", "2a", 0.3812, 0.0751, -0.0014], ["H", "2a", 0.43, 0.173, 0.4379], ["H", "2a", 0.4809, 0.8828, 0.4707], ["H", "2a", 0.4678, 0.2783, 0.9565], ["O", "2a", 0.0856, 0.9791, 0.5905], ["O", "2a", 0.251, 0.7708, 0.2809], ["O", "2a", 0.4162, 0.9468, 0.4253], ["O", "2a", 0.4245, 0.3125, 0.2666], ["O", "2a", 0.432, 0.3059, 0.4457], ["O", "2a", 0.4496, 0.9948, 0.8169], ["N", "2a", 0.0172, 0.9935, 0.2068], ["N", "2a", 0.1307, 0.8794, 0.9551], ["N", "2a", 0.335, 0.4384, 0.8804], ["N", "2a", 0.3926, 0.3746, 0.2041], ["N", "2a", 0.4916, 0.6882, 0.0018]], "relaxed_in": "r²SCAN+rVV10", "starting_structure": "a measured one from the Crystallography Open Database"}, "ground_state": {"method": "r²SCAN+rVV10", "program": "dft", "energy_above_hull_meV_per_atom": 288, "magnetic_order": "none"}, "notes_on_the_results": {"notes": ["Electrons, whose edge lies at the zone-boundary point k = (0.5, 0, 0): 5.83 mₑ along a, 16.7 along b and 44000 normal to the ab plane, with a harmonic mean of 12.9. Their density-of-states mass, with all bands and valleys, is 7.40 mₑ. At the edge's own wavevector, the next band lies 0.05 eV higher. Among the states within 0.1 eV of the edge, that vertical distance falls to zero.", "Holes, whose edge lies at the zone-boundary point k = (0.5, 0, 0): 4.62 mₑ along a, 12.5 along b and over 95000 normal to the ab plane, with a harmonic mean of 10.1. Their density-of-states mass, with all bands and valleys, is 6.49 mₑ. At the edge's own wavevector, the next band lies 0.06 eV lower. Among the states within 0.1 eV of the edge, that vertical distance falls to zero.", "The remaining notes are on the crystal's structure and ground state.", "Its volume ends 6% smaller than in the measured structure from which it began. The calculation leaves out thermal and zero-point expansion."], "on_the_method": {"known_error": "We have no test on crystals of molecules or on bands as narrow as its electrons' and holes', whose masses depend strongly on the functional, and whose real carriers often hop as small polarons."}}, "run_times": {"this_property": ["r²SCAN+rVV10 single point with band energies, 4 runs (74 atoms, 18 k-points): from 31 s (bands at 33 k-points) to 3.4 min (bands at 320 k-points) on 16 vCPUs (AMD EPYC), summing to 8.1 min.", "BoltzTraP2, band interpolation and Boltzmann transport (74 atoms, 4 bands, 92 irreducible k-points): 3 s on 4 vCPUs (AMD EPYC).", "Together these used 2.2 vCPU-hours."]}}